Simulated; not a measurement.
{"material": "amorphous Al₀.₈Si₀.₂O₀.₉₇N₀.₄₂ on 4H-SiC", "family": "amorphous insulators on GaN and silicon carbide", "design": {"channel": "4H-SiC", "host": "Al", "guest": "Si", "share": 0.2, "nitrogen": 0.3}, "what": "one periodic stack of amorphous Al₀.₈Si₀.₂O₀.₉₇N₀.₄₂ and 4H-SiC(0001), with two interfaces", "formula": "Al40C120H24N24O56Si130", "method": "Quenched from the melt with the learned potential PET-MAD, and partly relaxed in r²SCAN with the channel's inner planes held. The barriers use this stack's line-up, HSE06 edges for the channel, and dielectric-dependent PBE0 edges for the vibrating glass. The channel is two mirrored halves, whose backs are capped with hydrogen and face each other across a gap.", "check_against_measurements": {"summary": "Barriers for holes were compared with 18 photoemission values from three groups, mostly of simple oxides on GaN. A change of insulator within one group's values was 0.63 eV off, against 1.03 eV for predicting no change, but among the metal oxides alone it was hardly better than predicting no change. Barriers for electrons failed the same check (1.6 eV off, no better than no change), and oxynitrides, the interface's own dipole and the other properties are unchecked.", "properties": {"barrier for holes": {"bar": "missed, with an error in a change of 0.63 eV, where 0.5 was allowed and predicting no change gives 1.03", "least_change_taken_as_resolved": "0.65 eV"}}, "failed": {"barrier for electrons": "an error in a change of 1.63 eV, against a bar of 0.50 and 1.60 for predicting no change"}}, "known_limit": "Against 12 measured cases on GaN and SiC, ten of this method's conduction edges were within about 0.8 eV, as often high as low. MgO's was about 3 eV too low, and that of an oxide of Al and Ti 1.5 eV too high. So a change in the barrier for electrons between insulators was no better than predicting none.", "caveats": ["By our own rule, a cell is partly crystallised if its cations' strongest Bragg peak is over half a perfect crystal's. Glassy ones have 0.15 to 0.4 of it, and some lie between.", "The hybrid's gaps of these glasses can miss those of real films by about 2 eV either way. Silica's is 9.9 eV against a measured 8.9 (Afanas'ev and Stesmans, 2000), and MgO's barriers on GaN are 2.3 eV for holes and 0.1 for electrons, against a measured 1.2 and 2.8 (Supardan and colleagues, 2019)."], "against_photoemission": "This very pair wasn't compared. In the check's Al₂O₃ on 4H-SiC, the insulator's conduction edge over the channel's valence edge is 0.82 eV below one group's measured value, and the barrier for holes is 0.71 eV above one group's measured value. Nitrogen moves the valence edge, and this design may miss by another amount.", "quench_ps": 13.8, "partly_crystallised": false, "strongest_bragg_peak_of_the_cations": 0.309, "barriers_ev": {"electrons": 0.903, "holes": 1.864}, "r2scan_gap_at_one_k_point_ev": 1.918, "largest_force_left_ev_angstrom": 0.09, "structure_from_learned_potential": {"lattice_angstrom": [[9.228, 5.328, 0.0], [-9.228, 5.328, 0.0], [0.0, 0.0, 44.735]], "sites_fractional": [["Si", 0.0022, 0.5025, 0.6124], ["Si", 0.1747, 0.8369, 0.6129], ["Si", 0.0001, 0.0037, 0.6133], ["Si", 0.165, 0.333, 0.6128], ["Si", 0.3365, 0.671, 0.6126], ["Si", 0.331, 0.1659, 0.6124], ["Si", 0.5015, 0.4987, 0.6121], ["Si", 0.663, 0.8278, 0.6145], ["Si", 0.5032, 0.0036, 0.6111], ["Si", 0.6669, 0.3337, 0.6122], ["Si", 0.832, 0.6614, 0.6142], ["Si", 0.8348, 0.1665, 0.6121], ["C", 0.1683, 0.6689, 0.5983], ["C", 0.3352, 0.0017, 0.5977], ["C", 0.1653, 0.1669, 0.5982], ["C", 0.334, 0.5004, 0.5993], ["C", 0.5025, 0.836, 0.5983], ["C", 0.4995, 0.3322, 0.5981], ["C", 0.6689, 0.6651, 0.599], ["C", 0.8313, 0.9969, 0.5994], ["C", 0.6698, 0.1689, 0.5986], ["C", 0.8344, 0.4995, 0.5986], ["C", 0.0015, 0.8337, 0.6017], ["C", 0.0002, 0.335, 0.5984], ["Si", 0.1671, 0.6673, 0.5563], ["Si", 0.3333, 0.9999, 0.556], ["Si", 0.1663, 0.1668, 0.5563], ["Si", 0.3332, 0.4998, 0.5567], ["Si", 0.5005, 0.8337, 0.5564], ["Si", 0.4997, 0.3332, 0.5562], ["Si", 0.6672, 0.6664, 0.5566], ["Si", 0.8328, 0.9991, 0.5567], ["Si", 0.6674, 0.1671, 0.5562], ["Si", 0.8333, 0.4999, 0.5564], ["Si", 0.0, 0.8334, 0.5572], ["Si", 0.0001, 0.3337, 0.5563], ["C", 0.1667, 0.5, 0.5424], ["C", 0.3333, 0.8333, 0.5424], ["C", 0.1667, 1.0, 0.5424], ["C", 0.3333, 0.3333, 0.5424], ["C", 0.5, 0.6667, 0.5424], ["C", 0.5, 0.1667, 0.5424], ["C", 0.6667, 0.5, 0.5424], ["C", 0.8333, 0.8333, 0.5424], ["C", 0.6667, 1.0, 0.5424], ["C", 0.8333, 0.3333, 0.5424], ["C", 0.0, 0.6667, 0.5424], ["C", 0.0, 0.1667, 0.5424], ["Si", 0.1667, 0.5, 0.5], ["Si", 0.3333, 0.8333, 0.5], ["Si", 0.1667, 1.0, 0.5], ["Si", 0.3333, 0.3333, 0.5], ["Si", 0.5, 0.6667, 0.5], ["Si", 0.5, 0.1667, 0.5], ["Si", 0.6667, 0.5, 0.5], ["Si", 0.8333, 0.8333, 0.5], ["Si", 0.6667, 1.0, 0.5], ["Si", 0.8333, 0.3333, 0.5], ["Si", 0.0, 0.6667, 0.5], ["Si", 0.0, 0.1667, 0.5], ["C", 0.1667, 0.6667, 0.4859], ["C", 0.3333, 0.0, 0.4859], ["C", 0.1667, 0.1667, 0.4859], ["C", 0.3333, 0.5, 0.4859], ["C", 0.5, 0.8333, 0.4859], ["C", 0.5, 0.3333, 0.4859], ["C", 0.6667, 0.6667, 0.4859], ["C", 0.8333, 0.0, 0.4859], ["C", 0.6667, 0.1667, 0.4859], ["C", 0.8333, 0.5, 0.4859], ["C", 0.0, 0.8333, 0.4859], ["C", 0.0, 0.3333, 0.4859], ["Si", 0.1667, 0.6667, 0.4437], ["Si", 0.3333, 0.0, 0.4437], ["Si", 0.1667, 0.1667, 0.4437], ["Si", 0.3333, 0.5, 0.4437], ["Si", 0.5, 0.8333, 0.4437], ["Si", 0.5, 0.3333, 0.4437], ["Si", 0.6667, 0.6667, 0.4437], ["Si", 0.8333, 0.0, 0.4437], ["Si", 0.6667, 0.1667, 0.4437], ["Si", 0.8333, 0.5, 0.4437], ["Si", 0.0, 0.8333, 0.4437], ["Si", 0.0, 0.3333, 0.4437], ["C", 1.0, 0.5, 0.4298], ["C", 0.1667, 0.8333, 0.4298], ["C", 0.0, 0.0, 0.4298], ["C", 0.1667, 0.3333, 0.4298], ["C", 0.3333, 0.6667, 0.4298], ["C", 0.3333, 0.1667, 0.4298], ["C", 0.5, 0.5, 0.4298], ["C", 0.6667, 0.8333, 0.4298], ["C", 0.5, 1.0, 0.4298], ["C", 0.6667, 0.3333, 0.4298], ["C", 0.8333, 0.6667, 0.4298], ["C", 0.8333, 0.1667, 0.4298], ["Si", 1.0, 0.5, 0.3875], ["Si", 0.1667, 0.8333, 0.3875], ["Si", 0.0, 0.0, 0.3875], ["Si", 0.1667, 0.3333, 0.3875], ["Si", 0.3333, 0.6667, 0.3875], ["Si", 0.3333, 0.1667, 0.3875], ["Si", 0.5, 0.5, 0.3875], ["Si", 0.6667, 0.8333, 0.3875], ["Si", 0.5, 1.0, 0.3875], ["Si", 0.6667, 0.3333, 0.3875], ["Si", 0.8333, 0.6667, 0.3875], ["Si", 0.8333, 0.1667, 0.3875], ["C", 0.1667, 0.6667, 0.3734], ["C", 0.3333, 0.0, 0.3734], ["C", 0.1667, 0.1667, 0.3734], ["C", 0.3333, 0.5, 0.3734], ["C", 0.5, 0.8333, 0.3734], ["C", 0.5, 0.3333, 0.3734], ["C", 0.6667, 0.6667, 0.3734], ["C", 0.8333, 0.0, 0.3734], ["C", 0.6667, 0.1667, 0.3734], ["C", 0.8333, 0.5, 0.3734], ["C", 0.0, 0.8333, 0.3734], ["C", 0.0, 0.3333, 0.3734], ["H", 0.1667, 0.6667, 0.3494], ["H", 0.3333, 0.0, 0.3494], ["H", 0.1667, 0.1667, 0.3494], ["H", 0.3333, 0.5, 0.3494], ["H", 0.5, 0.8333, 0.3494], ["H", 0.5, 0.3333, 0.3494], ["H", 0.6667, 0.6667, 0.3494], ["H", 0.8333, 0.0, 0.3494], ["H", 0.6667, 0.1667, 0.3494], ["H", 0.8333, 0.5, 0.3494], ["H", 0.0, 0.8333, 0.3494], ["H", 0.0, 0.3333, 0.3494], ["Si", 1.0, 0.5047, 0.9994], ["Si", 0.169, 0.8407, 0.0004], ["Si", 0.0007, 0.004, 0.0075], ["Si", 0.1669, 0.3436, 0.995], ["Si", 0.3369, 0.6736, 0.0001], ["Si", 0.3372, 0.1735, 0.9978], ["Si", 0.5063, 0.5072, 0.9995], ["Si", 0.6631, 0.8376, 0.0022], ["Si", 0.5011, 0.0032, 0.0002], ["Si", 0.6643, 0.3325, 0.0004], ["Si", 0.8291, 0.6742, 0.9978], ["Si", 0.8344, 0.1751, 0.9989], ["C", 0.1682, 0.672, 0.0135], ["C", 0.3355, 0.0069, 0.0136], ["C", 0.1681, 0.173, 0.0116], ["C", 0.3349, 0.5041, 0.0128], ["C", 0.4985, 0.8384, 0.0155], ["C", 0.5006, 0.3376, 0.0141], ["C", 0.6675, 0.6725, 0.015], ["C", 0.8344, 0.0063, 0.0138], ["C", 0.6672, 0.1688, 0.0145], ["C", 0.8312, 0.5052, 0.0124], ["C", 0.9989, 0.8353, 0.0142], ["C", 0.0015, 0.3378, 0.0132], ["Si", 0.1673, 0.6673, 0.0559], ["Si", 0.3345, 0.0017, 0.0559], ["Si", 0.168, 0.1692, 0.056], ["Si", 0.3332, 0.5006, 0.0554], ["Si", 0.4989, 0.8336, 0.0569], ["Si", 0.5002, 0.334, 0.056], ["Si", 0.6663, 0.6666, 0.0565], ["Si", 0.8331, 0.0014, 0.057], ["Si", 0.6668, 0.1673, 0.0564], ["Si", 0.8324, 0.5008, 0.0555], ["Si", 0.9993, 0.8325, 0.057], ["Si", 0.0008, 0.3346, 0.0555], ["C", 0.1667, 0.5, 0.0702], ["C", 0.3333, 0.8333, 0.0702], ["C", 0.1667, 1.0, 0.0702], ["C", 0.3333, 0.3333, 0.0702], ["C", 0.5, 0.6667, 0.0702], ["C", 0.5, 0.1667, 0.0702], ["C", 0.6667, 0.5, 0.0702], ["C", 0.8333, 0.8333, 0.0702], ["C", 0.6667, 1.0, 0.0702], ["C", 0.8333, 0.3333, 0.0702], ["C", 0.0, 0.6667, 0.0702], ["C", 0.0, 0.1667, 0.0702], ["Si", 0.1667, 0.5, 0.1126], ["Si", 0.3333, 0.8333, 0.1126], ["Si", 0.1667, 1.0, 0.1126], ["Si", 0.3333, 0.3333, 0.1126], ["Si", 0.5, 0.6667, 0.1126], ["Si", 0.5, 0.1667, 0.1126], ["Si", 0.6667, 0.5, 0.1126], ["Si", 0.8333, 0.8333, 0.1126], ["Si", 0.6667, 1.0, 0.1126], ["Si", 0.8333, 0.3333, 0.1126], ["Si", 0.0, 0.6667, 0.1126], ["Si", 0.0, 0.1667, 0.1126], ["C", 0.1667, 0.6667, 0.1267], ["C", 0.3333, 0.0, 0.1267], ["C", 0.1667, 0.1667, 0.1267], ["C", 0.3333, 0.5, 0.1267], ["C", 0.5, 0.8333, 0.1267], ["C", 0.5, 0.3333, 0.1267], ["C", 0.6667, 0.6667, 0.1267], ["C", 0.8333, 0.0, 0.1267], ["C", 0.6667, 0.1667, 0.1267], ["C", 0.8333, 0.5, 0.1267], ["C", 0.0, 0.8333, 0.1267], ["C", 0.0, 0.3333, 0.1267], ["Si", 0.1667, 0.6667, 0.1689], ["Si", 0.3333, 0.0, 0.1689], ["Si", 0.1667, 0.1667, 0.1689], ["Si", 0.3333, 0.5, 0.1689], ["Si", 0.5, 0.8333, 0.1689], ["Si", 0.5, 0.3333, 0.1689], ["Si", 0.6667, 0.6667, 0.1689], ["Si", 0.8333, 0.0, 0.1689], ["Si", 0.6667, 0.1667, 0.1689], ["Si", 0.8333, 0.5, 0.1689], ["Si", 0.0, 0.8333, 0.1689], ["Si", 0.0, 0.3333, 0.1689], ["C", 1.0, 0.5, 0.1828], ["C", 0.1667, 0.8333, 0.1828], ["C", 0.0, 0.0, 0.1828], ["C", 0.1667, 0.3333, 0.1828], ["C", 0.3333, 0.6667, 0.1828], ["C", 0.3333, 0.1667, 0.1828], ["C", 0.5, 0.5, 0.1828], ["C", 0.6667, 0.8333, 0.1828], ["C", 0.5, 1.0, 0.1828], ["C", 0.6667, 0.3333, 0.1828], ["C", 0.8333, 0.6667, 0.1828], ["C", 0.8333, 0.1667, 0.1828], ["Si", 1.0, 0.5, 0.2251], ["Si", 0.1667, 0.8333, 0.2251], ["Si", 0.0, 0.0, 0.2251], ["Si", 0.1667, 0.3333, 0.2251], ["Si", 0.3333, 0.6667, 0.2251], ["Si", 0.3333, 0.1667, 0.2251], ["Si", 0.5, 0.5, 0.2251], ["Si", 0.6667, 0.8333, 0.2251], ["Si", 0.5, 1.0, 0.2251], ["Si", 0.6667, 0.3333, 0.2251], ["Si", 0.8333, 0.6667, 0.2251], ["Si", 0.8333, 0.1667, 0.2251], ["C", 0.1667, 0.6667, 0.2392], ["C", 0.3333, 0.0, 0.2392], ["C", 0.1667, 0.1667, 0.2392], ["C", 0.3333, 0.5, 0.2392], ["C", 0.5, 0.8333, 0.2392], ["C", 0.5, 0.3333, 0.2392], ["C", 0.6667, 0.6667, 0.2392], ["C", 0.8333, 0.0, 0.2392], ["C", 0.6667, 0.1667, 0.2392], ["C", 0.8333, 0.5, 0.2392], ["C", 0.0, 0.8333, 0.2392], ["C", 0.0, 0.3333, 0.2392], ["H", 0.1667, 0.6667, 0.2632], ["H", 0.3333, 0.0, 0.2632], ["H", 0.1667, 0.1667, 0.2632], ["H", 0.3333, 0.5, 0.2632], ["H", 0.5, 0.8333, 0.2632], ["H", 0.5, 0.3333, 0.2632], ["H", 0.6667, 0.6667, 0.2632], ["H", 0.8333, 0.0, 0.2632], ["H", 0.6667, 0.1667, 0.2632], ["H", 0.8333, 0.5, 0.2632], ["H", 0.0, 0.8333, 0.2632], ["H", 0.0, 0.3333, 0.2632], ["O", 0.3763, 0.0134, 0.6947], ["O", 0.2221, 0.1125, 0.8532], ["O", 0.2134, 0.1072, 0.7887], ["O", 0.3585, 0.6845, 0.9628], ["Al", 0.1476, 0.8219, 0.9284], ["O", 0.4819, 0.8136, 0.6968], ["O", 0.0082, 0.6539, 0.9136], ["O", 0.7551, 0.9633, 0.7328], ["N", 0.693, 0.1903, 0.7161], ["N", 0.437, 0.8223, 0.8014], ["N", 0.7796, 0.5379, 0.8736], ["Al", 0.236, 0.5272, 0.8321], ["Al", 0.9924, 0.0001, 0.9068], ["O", 0.5494, 0.3341, 0.9081], ["Al", 0.315, 0.4668, 0.7317], ["N", 0.9678, 0.1697, 0.7029], ["Al", 0.3644, 0.5272, 0.9466], ["Al", 0.6618, 0.4977, 0.676], ["N", 0.2352, 0.5611, 0.7537], ["Al", 0.4636, 0.8487, 0.9355], ["O", 0.0548, 0.7323, 0.745], ["Al", 0.5012, 0.666, 0.6742], ["Si", 0.9922, 0.1719, 0.6648], ["O", 0.6991, 0.6121, 0.8154], ["Al", 0.68, 0.1699, 0.9415], ["N", 0.333, 0.4908, 0.6925], ["O", 0.3515, 0.1932, 0.9618], ["O", 0.2015, 0.1423, 0.6993], ["N", 0.6135, 0.03, 0.9107], ["O", 0.5305, 0.1182, 0.7974], ["O", 0.5372, 0.7164, 0.7517], ["O", 0.6438, 0.8016, 0.65], ["O", 0.5363, 0.5531, 0.8586], ["O", 0.0752, 0.8992, 0.9043], ["O", 0.6533, 0.8417, 0.9666], ["N", 0.0652, 0.1784, 0.8939], ["O", 0.7268, 0.3984, 0.7702], ["Al", 0.9543, 0.726, 0.8813], ["Al", 0.3098, 0.1053, 0.822], ["Si", 0.1265, 0.1943, 0.8571], ["O", 0.47, 0.2234, 0.752], ["Al", 0.3966, 0.6663, 0.7792], ["O", 0.0084, 0.0297, 0.6511], ["O", 0.2581, 0.9175, 0.8102], ["Al", 0.196, 0.6645, 0.887], ["N", 0.3365, 0.6668, 0.8618], ["O", 0.6681, 0.2399, 0.8666], ["N", 0.7911, 0.6797, 0.7559], ["N", 0.3403, 0.6803, 0.6505], ["Al", 0.6129, 0.6095, 0.7383], ["Al", 0.68, 0.9023, 0.8986], ["O", 0.2938, 0.8015, 0.9155], ["O", 0.1212, 0.5734, 0.8125], ["O", 0.8129, 0.8903, 0.7982], ["O", 0.8216, 0.1775, 0.9629], ["Si", 0.6955, 0.3709, 0.8899], ["Al", 0.1401, 0.9275, 0.7743], ["Al", 0.8773, 0.0113, 0.7664], ["Al", 0.1453, 0.3409, 0.9164], ["Al", 0.9048, 0.5879, 0.7687], ["Al", 0.3412, 0.3271, 0.6748], ["Al", 0.3363, 0.2753, 0.7689], ["N", 0.8403, 0.8024, 0.8605], ["O", 0.5021, 0.0173, 0.6482], ["O", 0.1646, 0.8578, 0.9651], ["Al", 0.4155, 0.4305, 0.8291], ["N", 0.3262, 0.161, 0.6504], ["N", 0.5235, 0.5162, 0.9603], ["O", 0.8503, 0.1642, 0.6489], ["Al", 0.0669, 0.3682, 0.7611], ["O", 0.9596, 0.4679, 0.747], ["O", 0.3036, 0.949, 0.7571], ["N", 0.4566, 0.3104, 0.8066], ["O", 0.443, 0.9851, 0.8569], ["N", 0.6645, 0.9485, 0.8578], ["Al", 0.7785, 0.3762, 0.7282], ["Al", 0.9794, 0.6363, 0.6754], ["Al", 0.825, 0.9474, 0.8401], ["O", 0.8276, 0.6321, 0.6511], ["O", 0.3813, 0.5452, 0.8062], ["Al", 0.3796, 0.8571, 0.6703], ["O", 0.9803, 0.1108, 0.8363], ["Al", 0.4978, 0.1801, 0.6682], ["O", 0.1319, 0.6231, 0.6951], ["O", 0.9991, 0.5099, 0.964], ["N", 0.539, 0.7282, 0.9148], ["O", 0.1956, 0.8489, 0.6506], ["Al", 0.1313, 0.6266, 0.7337], ["O", 0.6349, 0.6325, 0.699], ["O", 0.4569, 0.4547, 0.7509], ["O", 0.1017, 0.4801, 0.9044], ["O", 0.7939, 0.3451, 0.9162], ["O", 0.6553, 0.3292, 0.6489], ["N", 0.183, 0.367, 0.9578], ["Si", 0.7149, 0.6264, 0.8531], ["Si", 0.8197, 0.1429, 0.7261], ["Al", 0.1188, 0.7332, 0.8224], ["N", 0.1488, 0.3257, 0.6519], ["Al", 0.463, 0.8412, 0.8419], ["O", 0.025, 0.8223, 0.6914], ["Al", 0.9666, 0.4835, 0.9269], ["O", 0.8184, 0.8956, 0.9197], ["N", 0.8999, 0.1921, 0.7614], ["Al", 0.4337, 0.5964, 0.885], ["Si", 0.8186, 0.737, 0.7936], ["O", 0.8173, 0.5148, 0.7009], ["N", 0.0159, 0.9796, 0.7456], ["Si", 0.5662, 0.2764, 0.784], ["O", 0.8213, 0.7008, 0.9622], ["Al", 0.946, 0.801, 0.7273], ["Al", 0.5681, 0.8651, 0.7306], ["Si", 0.5996, 0.0671, 0.8733], ["Al", 0.1934, 0.5181, 0.6702], ["N", 0.1857, 0.2869, 0.748], ["Al", 0.1852, 0.9941, 0.6747], ["O", 0.3344, 0.4536, 0.9095], ["O", 0.6409, 0.304, 0.9634], ["Si", 0.0911, 0.142, 0.7249], ["O", 0.101, 0.724, 0.8613], ["N", 0.9813, 0.7442, 0.7982], ["O", 0.5064, 0.4961, 0.6494], ["O", 0.0151, 0.5172, 0.6493], ["N", 0.2345, 0.366, 0.8456], ["O", 0.5077, 0.3295, 0.6915], ["Al", 0.4688, 0.0794, 0.7303], ["O", 0.5246, 0.9728, 0.7519], ["Al", 0.5053, 0.3407, 0.9452], ["Al", 0.6841, 0.727, 0.9434], ["Si", 0.4197, 0.9507, 0.7839], ["O", 0.5105, 0.0005, 0.9631]]}, "structure_after_r2scan": {"lattice_angstrom": [[9.228, 5.328, 0.0], [-9.228, 5.328, 0.0], [0.0, 0.0, 44.735]], "sites_fractional": [["Si", 0.0008, 0.5, 0.6121], ["Si", 0.174, 0.8342, 0.6128], ["Si", 0.999, 0.001, 0.6132], ["Si", 0.1636, 0.3301, 0.6128], ["Si", 0.3352, 0.6678, 0.6126], ["Si", 0.3302, 0.1631, 0.6124], ["Si", 0.5009, 0.4964, 0.6119], ["Si", 0.6622, 0.8251, 0.6145], ["Si", 0.5027, 0.001, 0.611], ["Si", 0.666, 0.3313, 0.612], ["Si", 0.831, 0.6587, 0.6142], ["Si", 0.8342, 0.1644, 0.6121], ["C", 0.1675, 0.6665, 0.5982], ["C", 0.3348, 0.9995, 0.5977], ["C", 0.1646, 0.1646, 0.5982], ["C", 0.3332, 0.4977, 0.5993], ["C", 0.5016, 0.8335, 0.5984], ["C", 0.4987, 0.3302, 0.5981], ["C", 0.6682, 0.6631, 0.599], ["C", 0.8304, 0.9947, 0.5994], ["C", 0.6692, 0.1667, 0.5986], ["C", 0.8332, 0.4972, 0.5985], ["C", 0.0008, 0.8315, 0.6018], ["C", 0.9994, 0.3329, 0.5983], ["Si", 0.1671, 0.667, 0.5563], ["Si", 0.3333, 0.9996, 0.556], ["Si", 0.1663, 0.1666, 0.5563], ["Si", 0.333, 0.4993, 0.5567], ["Si", 0.5004, 0.8334, 0.5564], ["Si", 0.4996, 0.3328, 0.5562], ["Si", 0.6672, 0.666, 0.5567], ["Si", 0.8324, 0.9985, 0.5568], ["Si", 0.6674, 0.1668, 0.5562], ["Si", 0.833, 0.4994, 0.5563], ["Si", 0.9999, 0.833, 0.5573], ["Si", 1.0, 0.3334, 0.5563], ["C", 0.1667, 0.5, 0.5424], ["C", 0.3333, 0.8333, 0.5424], ["C", 0.1667, 1.0, 0.5424], ["C", 0.3333, 0.3333, 0.5424], ["C", 0.5, 0.6667, 0.5424], ["C", 0.5, 0.1667, 0.5424], ["C", 0.6667, 0.5, 0.5424], ["C", 0.8333, 0.8333, 0.5424], ["C", 0.6667, 1.0, 0.5424], ["C", 0.8333, 0.3333, 0.5424], ["C", 0.0, 0.6667, 0.5424], ["C", 0.0, 0.1667, 0.5424], ["Si", 0.1667, 0.5, 0.5], ["Si", 0.3333, 0.8333, 0.5], ["Si", 0.1667, 1.0, 0.5], ["Si", 0.3333, 0.3333, 0.5], ["Si", 0.5, 0.6667, 0.5], ["Si", 0.5, 0.1667, 0.5], ["Si", 0.6667, 0.5, 0.5], ["Si", 0.8333, 0.8333, 0.5], ["Si", 0.6667, 1.0, 0.5], ["Si", 0.8333, 0.3333, 0.5], ["Si", 0.0, 0.6667, 0.5], ["Si", 0.0, 0.1667, 0.5], ["C", 0.1667, 0.6667, 0.4859], ["C", 0.3333, 0.0, 0.4859], ["C", 0.1667, 0.1667, 0.4859], ["C", 0.3333, 0.5, 0.4859], ["C", 0.5, 0.8333, 0.4859], ["C", 0.5, 0.3333, 0.4859], ["C", 0.6667, 0.6667, 0.4859], ["C", 0.8333, 0.0, 0.4859], ["C", 0.6667, 0.1667, 0.4859], ["C", 0.8333, 0.5, 0.4859], ["C", 0.0, 0.8333, 0.4859], ["C", 0.0, 0.3333, 0.4859], ["Si", 0.1667, 0.6667, 0.4437], ["Si", 0.3333, 0.0, 0.4437], ["Si", 0.1667, 0.1667, 0.4437], ["Si", 0.3333, 0.5, 0.4437], ["Si", 0.5, 0.8333, 0.4437], ["Si", 0.5, 0.3333, 0.4437], ["Si", 0.6667, 0.6667, 0.4437], ["Si", 0.8333, 0.0, 0.4437], ["Si", 0.6667, 0.1667, 0.4437], ["Si", 0.8333, 0.5, 0.4437], ["Si", 0.0, 0.8333, 0.4437], ["Si", 0.0, 0.3333, 0.4437], ["C", 1.0, 0.5, 0.4298], ["C", 0.1667, 0.8333, 0.4298], ["C", 0.0, 0.0, 0.4298], ["C", 0.1667, 0.3333, 0.4298], ["C", 0.3333, 0.6667, 0.4298], ["C", 0.3333, 0.1667, 0.4298], ["C", 0.5, 0.5, 0.4298], ["C", 0.6667, 0.8333, 0.4298], ["C", 0.5, 1.0, 0.4298], ["C", 0.6667, 0.3333, 0.4298], ["C", 0.8333, 0.6667, 0.4298], ["C", 0.8333, 0.1667, 0.4298], ["Si", 1.0, 0.5, 0.3875], ["Si", 0.1667, 0.8333, 0.3875], ["Si", 0.0, 0.0, 0.3875], ["Si", 0.1667, 0.3333, 0.3875], ["Si", 0.3333, 0.6667, 0.3875], ["Si", 0.3333, 0.1667, 0.3875], ["Si", 0.5, 0.5, 0.3875], ["Si", 0.6667, 0.8333, 0.3875], ["Si", 0.5, 1.0, 0.3875], ["Si", 0.6667, 0.3333, 0.3875], ["Si", 0.8333, 0.6667, 0.3875], ["Si", 0.8333, 0.1667, 0.3875], ["C", 0.1667, 0.6667, 0.3734], ["C", 0.3333, 0.0, 0.3734], ["C", 0.1667, 0.1667, 0.3734], ["C", 0.3333, 0.5, 0.3734], ["C", 0.5, 0.8333, 0.3734], ["C", 0.5, 0.3333, 0.3734], ["C", 0.6667, 0.6667, 0.3734], ["C", 0.8333, 0.0, 0.3734], ["C", 0.6667, 0.1667, 0.3734], ["C", 0.8333, 0.5, 0.3734], ["C", 0.0, 0.8333, 0.3734], ["C", 0.0, 0.3333, 0.3734], ["H", 0.1667, 0.6667, 0.3494], ["H", 0.3333, 0.0, 0.3494], ["H", 0.1667, 0.1667, 0.3494], ["H", 0.3333, 0.5, 0.3494], ["H", 0.5, 0.8333, 0.3494], ["H", 0.5, 0.3333, 0.3494], ["H", 0.6667, 0.6667, 0.3494], ["H", 0.8333, 0.0, 0.3494], ["H", 0.6667, 0.1667, 0.3494], ["H", 0.8333, 0.5, 0.3494], ["H", 0.0, 0.8333, 0.3494], ["H", 0.0, 0.3333, 0.3494], ["Si", 0.9988, 0.5015, 0.9995], ["Si", 0.1678, 0.8377, 0.0003], ["Si", 0.0, 0.0016, 0.0073], ["Si", 0.1664, 0.3405, 0.9953], ["Si", 0.3358, 0.6702, 0.0003], ["Si", 0.3359, 0.1703, 0.9981], ["Si", 0.506, 0.504, 0.9996], ["Si", 0.6621, 0.8346, 0.002], ["Si", 0.4997, 0.0001, 0.0004], ["Si", 0.6638, 0.3295, 0.0004], ["Si", 0.829, 0.6715, 0.9981], ["Si", 0.8334, 0.172, 0.9991], ["C", 0.1671, 0.6692, 0.0134], ["C", 0.3343, 0.0039, 0.0135], ["C", 0.1674, 0.1708, 0.0118], ["C", 0.3347, 0.5016, 0.0129], ["C", 0.4977, 0.8357, 0.0155], ["C", 0.5003, 0.335, 0.0141], ["C", 0.6669, 0.67, 0.0151], ["C", 0.8333, 0.0035, 0.0138], ["C", 0.6662, 0.1662, 0.0146], ["C", 0.8307, 0.5025, 0.0125], ["C", 0.9986, 0.8333, 0.0143], ["C", 0.0007, 0.3353, 0.0132], ["Si", 0.1673, 0.6669, 0.0558], ["Si", 0.3343, 0.0011, 0.0558], ["Si", 0.1674, 0.1682, 0.056], ["Si", 0.3332, 0.5001, 0.0554], ["Si", 0.4988, 0.8331, 0.0568], ["Si", 0.5003, 0.3336, 0.056], ["Si", 0.6661, 0.6662, 0.0564], ["Si", 0.8331, 0.0009, 0.0569], ["Si", 0.6666, 0.1669, 0.0563], ["Si", 0.8321, 0.5002, 0.0554], ["Si", 0.9993, 0.8323, 0.0569], ["Si", 0.0005, 0.3339, 0.0554], ["C", 0.1667, 0.5, 0.0702], ["C", 0.3333, 0.8333, 0.0702], ["C", 0.1667, 1.0, 0.0702], ["C", 0.3333, 0.3333, 0.0702], ["C", 0.5, 0.6667, 0.0702], ["C", 0.5, 0.1667, 0.0702], ["C", 0.6667, 0.5, 0.0702], ["C", 0.8333, 0.8333, 0.0702], ["C", 0.6667, 1.0, 0.0702], ["C", 0.8333, 0.3333, 0.0702], ["C", 0.0, 0.6667, 0.0702], ["C", 0.0, 0.1667, 0.0702], ["Si", 0.1667, 0.5, 0.1126], ["Si", 0.3333, 0.8333, 0.1126], ["Si", 0.1667, 1.0, 0.1126], ["Si", 0.3333, 0.3333, 0.1126], ["Si", 0.5, 0.6667, 0.1126], ["Si", 0.5, 0.1667, 0.1126], ["Si", 0.6667, 0.5, 0.1126], ["Si", 0.8333, 0.8333, 0.1126], ["Si", 0.6667, 1.0, 0.1126], ["Si", 0.8333, 0.3333, 0.1126], ["Si", 0.0, 0.6667, 0.1126], ["Si", 0.0, 0.1667, 0.1126], ["C", 0.1667, 0.6667, 0.1267], ["C", 0.3333, 0.0, 0.1267], ["C", 0.1667, 0.1667, 0.1267], ["C", 0.3333, 0.5, 0.1267], ["C", 0.5, 0.8333, 0.1267], ["C", 0.5, 0.3333, 0.1267], ["C", 0.6667, 0.6667, 0.1267], ["C", 0.8333, 0.0, 0.1267], ["C", 0.6667, 0.1667, 0.1267], ["C", 0.8333, 0.5, 0.1267], ["C", 0.0, 0.8333, 0.1267], ["C", 0.0, 0.3333, 0.1267], ["Si", 0.1667, 0.6667, 0.1689], ["Si", 0.3333, 0.0, 0.1689], ["Si", 0.1667, 0.1667, 0.1689], ["Si", 0.3333, 0.5, 0.1689], ["Si", 0.5, 0.8333, 0.1689], ["Si", 0.5, 0.3333, 0.1689], ["Si", 0.6667, 0.6667, 0.1689], ["Si", 0.8333, 0.0, 0.1689], ["Si", 0.6667, 0.1667, 0.1689], ["Si", 0.8333, 0.5, 0.1689], ["Si", 0.0, 0.8333, 0.1689], ["Si", 0.0, 0.3333, 0.1689], ["C", 1.0, 0.5, 0.1828], ["C", 0.1667, 0.8333, 0.1828], ["C", 0.0, 0.0, 0.1828], ["C", 0.1667, 0.3333, 0.1828], ["C", 0.3333, 0.6667, 0.1828], ["C", 0.3333, 0.1667, 0.1828], ["C", 0.5, 0.5, 0.1828], ["C", 0.6667, 0.8333, 0.1828], ["C", 0.5, 1.0, 0.1828], ["C", 0.6667, 0.3333, 0.1828], ["C", 0.8333, 0.6667, 0.1828], ["C", 0.8333, 0.1667, 0.1828], ["Si", 1.0, 0.5, 0.2251], ["Si", 0.1667, 0.8333, 0.2251], ["Si", 0.0, 0.0, 0.2251], ["Si", 0.1667, 0.3333, 0.2251], ["Si", 0.3333, 0.6667, 0.2251], ["Si", 0.3333, 0.1667, 0.2251], ["Si", 0.5, 0.5, 0.2251], ["Si", 0.6667, 0.8333, 0.2251], ["Si", 0.5, 1.0, 0.2251], ["Si", 0.6667, 0.3333, 0.2251], ["Si", 0.8333, 0.6667, 0.2251], ["Si", 0.8333, 0.1667, 0.2251], ["C", 0.1667, 0.6667, 0.2392], ["C", 0.3333, 0.0, 0.2392], ["C", 0.1667, 0.1667, 0.2392], ["C", 0.3333, 0.5, 0.2392], ["C", 0.5, 0.8333, 0.2392], ["C", 0.5, 0.3333, 0.2392], ["C", 0.6667, 0.6667, 0.2392], ["C", 0.8333, 0.0, 0.2392], ["C", 0.6667, 0.1667, 0.2392], ["C", 0.8333, 0.5, 0.2392], ["C", 0.0, 0.8333, 0.2392], ["C", 0.0, 0.3333, 0.2392], ["H", 0.1667, 0.6667, 0.2632], ["H", 0.3333, 0.0, 0.2632], ["H", 0.1667, 0.1667, 0.2632], ["H", 0.3333, 0.5, 0.2632], ["H", 0.5, 0.8333, 0.2632], ["H", 0.5, 0.3333, 0.2632], ["H", 0.6667, 0.6667, 0.2632], ["H", 0.8333, 0.0, 0.2632], ["H", 0.6667, 0.1667, 0.2632], ["H", 0.8333, 0.5, 0.2632], ["H", 0.0, 0.8333, 0.2632], ["H", 0.0, 0.3333, 0.2632], ["O", 0.3754, 0.0056, 0.6946], ["O", 0.2172, 0.097, 0.8531], ["O", 0.2088, 0.0937, 0.7883], ["O", 0.3574, 0.6782, 0.9631], ["Al", 0.1427, 0.807, 0.9287], ["O", 0.4804, 0.8061, 0.6966], ["O", 0.0079, 0.6377, 0.9132], ["O", 0.7514, 0.9507, 0.7327], ["N", 0.6889, 0.1779, 0.7168], ["N", 0.4321, 0.8084, 0.8017], ["N", 0.7777, 0.5231, 0.8734], ["Al", 0.2315, 0.5121, 0.8324], ["Al", 0.9865, 0.9827, 0.9058], ["O", 0.5484, 0.3222, 0.9083], ["Al", 0.3119, 0.4548, 0.7318], ["N", 0.9648, 0.1603, 0.7029], ["Al", 0.3646, 0.5221, 0.9463], ["Al", 0.6595, 0.4903, 0.6754], ["N", 0.2298, 0.5461, 0.754], ["Al", 0.4611, 0.8399, 0.9362], ["O", 0.0501, 0.7183, 0.7448], ["Al", 0.5001, 0.6589, 0.6739], ["Si", 0.9907, 0.1668, 0.6648], ["O", 0.697, 0.5986, 0.8157], ["Al", 0.6754, 0.1597, 0.942], ["N", 0.3318, 0.483, 0.6927], ["O", 0.3504, 0.189, 0.962], ["O", 0.1979, 0.1318, 0.6992], ["N", 0.6099, 0.0187, 0.9111], ["O", 0.5299, 0.1048, 0.797], ["O", 0.5312, 0.7013, 0.7516], ["O", 0.6421, 0.797, 0.6499], ["O", 0.5337, 0.5388, 0.8589], ["O", 0.0685, 0.8816, 0.9043], ["O", 0.6501, 0.8346, 0.9664], ["N", 0.066, 0.1643, 0.8946], ["O", 0.7227, 0.386, 0.7702], ["Al", 0.9515, 0.7101, 0.8814], ["Al", 0.3046, 0.0927, 0.8216], ["Si", 0.1235, 0.1807, 0.8575], ["O", 0.4665, 0.2093, 0.7521], ["Al", 0.3914, 0.652, 0.7794], ["O", 0.0067, 0.0257, 0.6509], ["O", 0.2551, 0.9054, 0.8101], ["Al", 0.1919, 0.6511, 0.8874], ["N", 0.3326, 0.6521, 0.8621], ["O", 0.6648, 0.2259, 0.8666], ["N", 0.7873, 0.6673, 0.756], ["N", 0.339, 0.6745, 0.6506], ["Al", 0.6087, 0.5961, 0.738], ["Al", 0.6749, 0.8896, 0.8994], ["O", 0.2907, 0.7893, 0.9158], ["O", 0.1171, 0.5587, 0.8127], ["O", 0.8089, 0.8759, 0.7984], ["O", 0.8198, 0.1715, 0.9631], ["Si", 0.6937, 0.3571, 0.89], ["Al", 0.1358, 0.9139, 0.7741], ["Al", 0.8727, 0.9967, 0.7665], ["Al", 0.1462, 0.3276, 0.9169], ["Al", 0.9011, 0.5748, 0.7686], ["Al", 0.3389, 0.32, 0.6747], ["Al", 0.3321, 0.2617, 0.7686], ["N", 0.8377, 0.7874, 0.8607], ["O", 0.5021, 0.0133, 0.6482], ["O", 0.1622, 0.8513, 0.9649], ["Al", 0.4122, 0.4167, 0.8291], ["N", 0.325, 0.1559, 0.6505], ["N", 0.5238, 0.5113, 0.9604], ["O", 0.85, 0.1613, 0.6488], ["Al", 0.0629, 0.3541, 0.7617], ["O", 0.954, 0.4538, 0.7467], ["O", 0.2991, 0.9352, 0.7571], ["N", 0.452, 0.2948, 0.8068], ["O", 0.4396, 0.9708, 0.8573], ["N", 0.6601, 0.9336, 0.8585], ["Al", 0.7732, 0.3649, 0.7278], ["Al", 0.9754, 0.6264, 0.6754], ["Al", 0.8205, 0.9321, 0.8406], ["O", 0.8247, 0.6264, 0.6511], ["O", 0.3787, 0.5324, 0.8065], ["Al", 0.3803, 0.852, 0.6701], ["O", 0.9754, 0.0955, 0.8374], ["Al", 0.4961, 0.1742, 0.6681], ["O", 0.1263, 0.6091, 0.6953], ["O", 0.9965, 0.5039, 0.964], ["N", 0.5333, 0.7154, 0.9155], ["O", 0.1973, 0.8452, 0.6505], ["Al", 0.1271, 0.6124, 0.7337], ["O", 0.6331, 0.6244, 0.6988], ["O", 0.4538, 0.4403, 0.7507], ["O", 0.1006, 0.4654, 0.9045], ["O", 0.7921, 0.3321, 0.9163], ["O", 0.6529, 0.3255, 0.6489], ["N", 0.1839, 0.3621, 0.9579], ["Si", 0.7123, 0.6117, 0.8533], ["Si", 0.8164, 0.1307, 0.7263], ["Al", 0.1165, 0.7198, 0.8223], ["N", 0.1473, 0.3203, 0.652], ["Al", 0.4584, 0.8265, 0.8422], ["O", 0.0241, 0.8122, 0.6914], ["Al", 0.9658, 0.468, 0.9273], ["O", 0.8144, 0.8843, 0.9199], ["N", 0.8969, 0.178, 0.7615], ["Al", 0.4315, 0.5836, 0.8852], ["Si", 0.8153, 0.7232, 0.7937], ["O", 0.8136, 0.5048, 0.7007], ["N", 0.0118, 0.9666, 0.7454], ["Si", 0.5622, 0.2624, 0.7841], ["O", 0.8209, 0.6961, 0.9624], ["Al", 0.9426, 0.788, 0.727], ["Al", 0.5646, 0.8507, 0.7306], ["Si", 0.5959, 0.0531, 0.8736], ["Al", 0.1929, 0.5117, 0.6704], ["N", 0.182, 0.2742, 0.748], ["Al", 0.1847, 0.9863, 0.6746], ["O", 0.3347, 0.4404, 0.9098], ["O", 0.6392, 0.2985, 0.9635], ["Si", 0.087, 0.1297, 0.7248], ["O", 0.0981, 0.7097, 0.8611], ["N", 0.9791, 0.7322, 0.7981], ["O", 0.5049, 0.4916, 0.6494], ["O", 0.0121, 0.5129, 0.6489], ["N", 0.2304, 0.3507, 0.8452], ["O", 0.5062, 0.3227, 0.6915], ["Al", 0.4687, 0.0672, 0.7302], ["O", 0.5184, 0.9561, 0.7518], ["Al", 0.5038, 0.3344, 0.9452], ["Al", 0.6801, 0.7164, 0.9441], ["Si", 0.4152, 0.9369, 0.7839], ["O", 0.509, 0.9949, 0.9633]]}, "definitions": "The barrier for holes is the channel's valence edge less the insulator's, and that for electrons is the insulator's conduction edge less the channel's. By our own rule, the glass's valence edge passes over one filled level for every 20 anions, which in oxides usually puts it 0.2 to 0.7 eV under the highest, and with nitrogen can put it further. Its conduction edge passes over up to as many empty levels that are spread over fewer than ten atoms.", "run_times": ["r²SCAN and HSE06 on the channel's crystal (8 atoms): 8 s on 16 vCPUs (Intel Xeon).", "melt, quench and vibrations of the glass with PET-MAD, 6 runs (127 atoms): 1,505 to 2,962 s each on 4 vCPUs (AMD EPYC, Intel Xeon).", "r²SCAN relaxation of the glass in the DFT code, 6 runs (127 atoms): 155 to 329 s each on 16 vCPUs (Intel Xeon).", "levels of the glass in the DFT code, once with HSE06 and twice with dielectric-dependent PBE0, 6 runs (127 atoms): 204 to 456 s each on 16 vCPUs (Intel Xeon).", "melt and quench of the insulator on the channel with PET-MAD, 10 runs (298 atoms): 850 to 2,720 s each on 16 vCPUs (AMD EPYC, Intel Xeon).", "r²SCAN relaxation of the stack in the DFT code, 10 runs (394 atoms): 168 to 288 s each on 16 vCPUs (Intel Xeon)."]}